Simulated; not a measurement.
{"material": "amorphous SiO₂/largely crystalline HfO₂ with an oxide layer of 75% Lu and 25% P", "family": "dipole layers between amorphous silica and largely crystalline hafnia", "design": {"dopant": "Lu", "codopant": "P", "share": 25}, "added_cations_1e14_per_cm2": {"Lu": 5.44, "P": 1.81}, "method": "Learned potentials made this structure. NEP89 quenched the two films, and PET-MAD relaxed them, and then, with every mass set to 25 u, melted the middle of the stack at 5000 K, held it at 3200 K for 4.5 ps, cooled it to 1400 K in 9 ps and then to 100 K, and relaxed it. r²SCAN at 500 eV (PAW, Γ point, dipole correction) then relaxed it for up to 12 steps, towards 0.12 eV/Å. Atoms tagged 0 stayed where the potentials put them, and those tagged 2 moved as one body. The undoped stacks' and crystalline oxides' values were calculated beforehand in the DFT code, with the same PAW files. A threshold shift is the vacuum step of a blank, which is the same stack with a layer of HfO₂, less this stack's. In trials with P alone, no chain of bonds joined the silica to the hafnia in 3 of 16 cells. The shift of such a cell is that of two separate faces with the oxide between them, and not of a bonded gate stack.", "check_against_measurements": "This method missed its check: for six elements, differences between mean shifts were 0.32 V off, where 0.25 was allowed and predicting no change gives 0.44. That supports a large change's direction, and not its size. The other quantities are unchecked. No measured shift was compared for Lu. No measured shift was compared for P.", "limits": "There is no silicon channel, gate metal or fixed charge, and the layer was put at the interface by hand. The potentials have no explicit long-range electrostatics. PET-MAD's energies favour large dipoles more than r²SCAN's do, so it probably exaggerates differences between layers. The slab's free faces can set its gap. The melt's height is fixed by an assumed volume for each oxide, which the added thickness mostly repeats.", "note": "This is one small glass. Its step scatters from glass to glass by 0.6 to 1.2 V, depending on the layer, so only the mean of many is a prediction. A state's shares are as the DFT code divides it among the atoms, and another division would give other shares.", "zero_of_the_shifts": "The blank only adds HfO₂ to HfO₂, which should shift nothing, yet its vacuum step lies 0.26 ± 0.05 V from that of the stack with no layer, for an unknown cause. So the zero of these shifts is unsure by about that much, and those from the blank were mostly more negative than the measured ones.", "threshold_shift_of_all_cells_V": {"mean": -0.301, "standard_error": 0.088, "cells": 125, "mean_from_the_stack_with_no_layer": -0.046}, "r2SCAN": {"vacuum_step_hafnia_less_silica_eV": 0.058, "slab_gap_eV": 3.297, "highest_filled_state_shares": {"Si": 0.0, "O": 0.95, "Hf": 0.05, "Lu": 0.0, "P": 0.0}, "lowest_empty_state_shares": {"Si": 0.41, "O": 0.58, "Hf": 0.0, "Lu": 0.01, "P": 0.0}, "threshold_shift_V": -1.899, "largest_force_left_eV_per_angstrom": 0.079, "dopants": {"Lu": {"effective_coordination_number": 5.23, "oxygen_bond_angstrom": 2.206, "share_of_its_oxygens_on_Si": 0.4, "share_of_its_oxygens_on_Hf": 0.6}, "P": {"effective_coordination_number": 3.96, "oxygen_bond_angstrom": 1.541, "share_of_its_oxygens_on_Si": 0.12, "share_of_its_oxygens_on_Hf": 0.62}}, "Si_O_Si_bridges": 40, "oxygens_on_one_Si": 15, "O_O_bonds": 0}, "structure_from_the_learned_potentials": {"cell_angstrom": [10.5, 10.5, 30.0], "elements": "Si O O O O Si Si O O O Si O Si O O Si Si O Si Si O O O O O O O Si O O Si O O O O O O O Si O Si Si O O Si O Si O O O O Si O O O O Si O O O Si O O Si O O Si O O Si Si Si O O O O Hf O O Hf Hf O O O O O Hf O O O O O Hf O O O Hf O O O O O O Hf O O Hf Hf Hf O O O O O Hf O O Hf Hf Hf O O Hf O O Hf O O O O Hf Hf O O Hf O Hf O Hf Hf O Hf Hf O O O Lu P P O O Lu O O O Lu O O O O O Lu Lu Lu O O", "tags": "1111101001001000110101010100110100111100100110101001001000011110010110111121112112111211121211222122111121221212211111122222212121221122221222221111111111111111111111", "positions_angstrom": [[7.367, 6.039, 14.291], [5.653, 9.622, 13.118], [2.625, 8.309, 10.584], [9.171, 8.807, 13.104], [9.895, 5.117, 10.61], [1.683, 9.349, 6.185], [9.324, 6.506, 9.896], [3.358, 4.165, 8.781], [4.925, 0.256, 5.943], [8.582, 7.258, 11.12], [9.61, 0.079, 6.37], [5.833, 0.377, 8.41], [3.522, 1.612, 11.733], [0.012, 7.313, 9.062], [5.95, 8.423, 5.614], [5.747, 9.278, 8.68], [8.561, 2.649, 10.17], [0.824, 4.451, 12.94], [7.364, 8.308, 6.458], [7.523, 3.406, 12.823], [2.105, 6.207, 8.029], [9.913, 2.132, 10.689], [8.967, 1.576, 6.192], [6.742, 7.286, 13.481], [4.511, 8.769, 7.734], [5.333, 8.743, 10.13], [7.072, 8.589, 8.041], [4.584, 9.181, 6.14], [7.447, 3.275, 11.123], [3.354, 0.007, 11.616], [1.116, 0.447, 8.49], [4.591, 1.922, 12.905], [8.209, 4.13, 6.882], [3.106, 8.949, 5.462], [8.965, 6.226, 13.798], [0.363, 6.9, 12.241], [6.82, 4.712, 13.467], [3.298, 8.105, 16.755], [8.014, 2.541, 7.114], [8.266, 6.064, 8.782], [9.307, 7.318, 12.593], [0.682, 6.831, 7.657], [0.907, 7.991, 6.579], [1.063, 9.666, 12.42], [5.356, 8.07, 13.287], [1.533, 2.036, 8.475], [10.444, 9.685, 13.601], [8.243, 2.182, 8.686], [1.897, 5.264, 10.704], [2.145, 10.183, 7.497], [6.48, 2.259, 6.706], [2.043, 9.688, 11.166], [10.131, 0.107, 7.927], [10.202, 5.732, 7.001], [7.036, 2.048, 13.51], [7.892, 6.78, 6.288], [8.597, 5.654, 7.232], [3.987, 2.076, 7.515], [8.492, 9.428, 6.05], [0.558, 9.03, 14.905], [0.651, 5.397, 11.687], [4.011, 6.38, 9.73], [9.059, 3.393, 13.265], [5.31, 1.259, 7.147], [0.48, 10.253, 5.491], [3.626, 2.088, 10.182], [3.064, 2.584, 8.714], [1.221, 10.436, 9.999], [4.524, 7.353, 12.118], [2.675, 5.5, 9.348], [4.144, 7.711, 10.604], [8.835, 3.464, 17.426], [8.66, 8.491, 16.765], [3.411, 0.297, 20.811], [1.859, 9.318, 22.724], [7.266, 0.027, 20.904], [2.325, 2.167, 20.664], [10.22, 2.8, 18.037], [8.858, 9.318, 22.722], [0.163, 8.415, 16.764], [1.877, 6.301, 20.311], [3.609, 8.992, 24.537], [2.475, 8.097, 19.89], [8.413, 4.888, 18.123], [10.497, 10.306, 20.907], [1.855, 1.345, 22.522], [5.631, 0.724, 14.261], [2.556, 4.758, 15.265], [4.202, 2.893, 20.247], [5.358, 4.066, 22.723], [0.811, 6.56, 16.456], [8.859, 4.07, 22.726], [7.01, 7.227, 17.628], [2.942, 2.157, 16.818], [3.608, 1.299, 24.477], [0.107, 6.551, 24.487], [3.61, 10.431, 23.006], [7.81, 2.216, 17.153], [7.109, 6.55, 24.482], [1.86, 4.07, 22.721], [8.091, 7.114, 19.479], [7.074, 9.205, 18.622], [10.387, 8.455, 19.009], [1.44, 9.697, 19.518], [0.111, 3.74, 24.536], [1.366, 9.932, 17.484], [5.358, 7.846, 24.113], [0.107, 10.433, 23.007], [0.916, 1.46, 17.092], [7.107, 3.74, 24.538], [2.409, 5.306, 18.715], [0.108, 8.994, 24.536], [8.856, 1.346, 22.526], [0.025, 5.532, 20.783], [4.981, 4.794, 19.67], [7.198, 0.319, 15.4], [4.671, 3.783, 17.691], [9.339, 1.725, 20.441], [8.592, 9.086, 19.991], [8.858, 7.846, 24.113], [8.86, 6.597, 22.528], [3.61, 6.55, 24.485], [5.358, 2.594, 24.112], [5.356, 1.345, 22.526], [0.108, 1.3, 24.479], [8.603, 5.189, 20.09], [7.106, 8.991, 24.537], [5.354, 6.251, 18.302], [5.356, 6.593, 22.529], [6.678, 5.12, 20.738], [8.858, 2.595, 24.112], [1.857, 7.847, 24.116], [1.725, 1.259, 19.049], [8.154, 3.163, 20.042], [0.109, 5.185, 23.013], [5.359, 9.316, 22.72], [3.609, 5.184, 23.011], [7.109, 1.299, 24.483], [7.938, 10.458, 17.218], [7.109, 5.182, 23.011], [1.857, 6.597, 22.532], [1.858, 2.595, 24.108], [7.11, 10.433, 23.009], [3.608, 3.741, 24.536], [0.431, 2.766, 20.813], [7.146, 6.141, 15.854], [0.241, 2.292, 12.619], [4.399, 8.705, 15.915], [4.471, 2.359, 17.141], [2.276, 2.285, 12.5], [9.864, 0.681, 13.626], [3.097, 5.958, 16.923], [4.22, 10.156, 15.464], [4.409, 7.795, 14.611], [9.018, 0.343, 18.939], [2.966, 2.864, 14.61], [9.205, 3.912, 15.89], [9.75, 0.513, 16.392], [0.907, 2.455, 15.154], [3.599, 5.434, 20.941], [5.772, 8.544, 16.567], [8.718, 1.911, 15.023], [0.365, 4.946, 15.06], [5.347, 1.005, 20.246], [5.08, 1.292, 18.044], [4.98, 2.31, 15.65]]}, "structure_after_r2SCAN": {"cell_angstrom": [10.5, 10.5, 30.0], "elements": "Si O O O O Si Si O O O Si O Si O O Si Si O Si Si O O O O O O O Si O O Si O O O O O O O Si O Si Si O O Si O Si O O O O Si O O O O Si O O O Si O O Si O O Si O O Si Si Si O O O O Hf O O Hf Hf O O O O O Hf O O O O O Hf O O O Hf O O O O O O Hf O O Hf Hf Hf O O O O O Hf O O Hf Hf Hf O O Hf O O Hf O O O O Hf Hf O O Hf O Hf O Hf Hf O Hf Hf O O O Lu P P O O Lu O O O Lu O O O O O Lu Lu Lu O O", "tags": "1111101001001000110101010100110100111100100110101001001000011110010110111121112112111211121211222122111121221212211111122222212121221122221222221111111111111111111111", "positions_angstrom": [[7.35, 6.018, 14.287], [5.655, 9.61, 13.076], [2.642, 8.306, 10.602], [9.15, 8.802, 13.069], [9.93, 5.12, 10.597], [1.683, 9.349, 6.185], [9.328, 6.496, 9.9], [3.358, 4.165, 8.781], [4.925, 0.256, 5.943], [8.559, 7.226, 11.116], [9.61, 0.079, 6.37], [5.833, 0.377, 8.41], [3.528, 1.625, 11.718], [0.012, 7.313, 9.062], [5.95, 8.423, 5.614], [5.747, 9.278, 8.68], [8.55, 2.579, 10.192], [0.84, 4.478, 12.952], [7.364, 8.308, 6.458], [7.514, 3.403, 12.807], [2.105, 6.207, 8.029], [9.897, 2.064, 10.72], [8.967, 1.576, 6.192], [6.759, 7.285, 13.47], [4.511, 8.769, 7.734], [5.335, 8.744, 10.125], [7.072, 8.589, 8.041], [4.584, 9.181, 6.14], [7.429, 3.237, 11.11], [3.341, 0.022, 11.62], [1.116, 0.447, 8.49], [4.606, 1.936, 12.872], [8.209, 4.13, 6.882], [3.106, 8.949, 5.462], [8.956, 6.219, 13.806], [0.341, 6.917, 12.22], [6.803, 4.714, 13.426], [3.253, 8.139, 16.696], [8.014, 2.541, 7.114], [8.266, 6.064, 8.782], [9.28, 7.303, 12.593], [0.682, 6.831, 7.657], [0.907, 7.991, 6.579], [1.063, 9.643, 12.427], [5.37, 8.056, 13.266], [1.533, 2.036, 8.475], [10.425, 9.66, 13.597], [8.243, 2.182, 8.686], [1.921, 5.283, 10.718], [2.145, 10.183, 7.497], [6.48, 2.259, 6.706], [2.043, 9.683, 11.178], [10.131, 0.107, 7.927], [10.202, 5.732, 7.001], [7.034, 2.047, 13.5], [7.892, 6.78, 6.288], [8.597, 5.654, 7.232], [3.987, 2.076, 7.515], [8.492, 9.428, 6.05], [0.511, 8.987, 14.905], [0.662, 5.414, 11.694], [4.02, 6.384, 9.699], [9.052, 3.403, 13.22], [5.31, 1.259, 7.147], [0.48, 10.253, 5.491], [3.652, 2.071, 10.156], [3.064, 2.584, 8.714], [1.231, 10.407, 9.984], [4.561, 7.31, 12.095], [2.675, 5.5, 9.348], [4.154, 7.698, 10.601], [8.746, 3.494, 17.364], [8.566, 8.447, 16.739], [3.131, 0.198, 20.801], [1.595, 9.197, 22.732], [7.047, -0.042, 20.898], [2.063, 2.108, 20.706], [10.195, 2.88, 17.867], [8.594, 9.197, 22.731], [0.06, 8.392, 16.769], [1.662, 6.19, 20.323], [3.346, 8.871, 24.545], [2.236, 7.985, 19.901], [8.299, 4.88, 18.117], [10.247, 10.188, 20.917], [1.591, 1.225, 22.531], [5.621, 0.714, 14.228], [2.546, 4.739, 15.302], [3.959, 2.795, 20.229], [5.094, 3.946, 22.731], [0.775, 6.545, 16.489], [8.595, 3.949, 22.734], [6.88, 7.164, 17.627], [2.878, 2.058, 16.812], [3.344, 1.178, 24.485], [-0.157, 6.43, 24.496], [3.346, 10.31, 23.014], [7.764, 2.212, 17.104], [6.845, 6.429, 24.49], [1.596, 3.949, 22.73], [7.898, 7.042, 19.508], [6.96, 9.132, 18.585], [10.188, 8.425, 18.986], [1.257, 9.635, 19.552], [-0.153, 3.619, 24.544], [1.281, 9.858, 17.529], [5.094, 7.725, 24.121], [-0.156, 10.312, 23.016], [0.84, 1.421, 17.108], [6.843, 3.62, 24.546], [2.42, 5.249, 18.738], [-0.156, 8.873, 24.544], [8.592, 1.226, 22.534], [-0.196, 5.419, 20.77], [4.691, 4.727, 19.624], [7.163, 0.313, 15.361], [4.617, 3.657, 17.716], [9.033, 1.611, 20.506], [8.417, 9.002, 19.99], [8.594, 7.726, 24.122], [8.596, 6.477, 22.537], [3.346, 6.429, 24.493], [5.094, 2.474, 24.12], [5.092, 1.224, 22.535], [-0.156, 1.179, 24.487], [8.36, 5.1, 20.105], [6.843, 8.87, 24.545], [5.188, 6.202, 18.238], [5.092, 6.472, 22.537], [6.406, 5.006, 20.702], [8.595, 2.474, 24.12], [1.594, 7.726, 24.125], [1.493, 1.221, 19.071], [7.966, 3.091, 19.976], [-0.155, 5.064, 23.022], [5.096, 9.196, 22.729], [3.345, 5.063, 23.02], [6.845, 1.178, 24.492], [7.845, 10.4, 17.2], [6.845, 5.061, 23.019], [1.593, 6.477, 22.54], [1.595, 2.474, 24.117], [6.846, 10.312, 23.018], [3.344, 3.62, 24.545], [0.152, 2.634, 20.829], [7.054, 6.105, 15.836], [0.249, 2.297, 12.671], [4.365, 8.705, 15.858], [4.406, 2.258, 17.135], [2.284, 2.331, 12.444], [9.865, 0.661, 13.631], [3.018, 6.003, 16.929], [4.187, 10.149, 15.383], [4.39, 7.786, 14.563], [8.832, 0.318, 18.944], [2.935, 2.865, 14.617], [9.067, 3.97, 15.822], [9.694, 0.46, 16.409], [0.843, 2.482, 15.094], [3.346, 5.308, 20.983], [5.731, 8.543, 16.514], [8.696, 1.899, 15.028], [0.336, 4.904, 15.089], [5.095, 0.907, 20.251], [5.004, 1.169, 18.02], [4.922, 2.26, 15.646]]}, "run_times": ["melt and quench of 2 cells with the learned potential PET-MAD, 64 runs (166 atoms): 4,031 to 7,036 s each on 4 vCPUs (AMD EPYC).", "r²SCAN relaxation, 126 runs (166 atoms): 109 to 1,159 s each on 16 vCPUs (AMD EPYC, Intel Xeon).", "HSE06 single point, 4 runs (166 atoms): 487 to 1,197 s each on 16 vCPUs (AMD EPYC, Intel Xeon)."]}